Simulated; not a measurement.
{"formula": "La2O3", "space_group": "Ia-3", "property": "a dopant's or impurity's charge states, levels and formation energy", "of": {"defect": "Ca on La's site", "site": ["La", "24d", 0.2789, 0, 0.25]}, "series": ["Guests on La's site in La2O3 (Ia-3)", "Ca on La's site in different crystals"], "results": {"r²SCAN": {"method": {"name": "r²SCAN supercell at one k-point, searched from several starting structures in PBEsol, corrected for its size, and set against HSE06's band edges, with the energies of the states that are stable or nearly so from a larger supercell of 160 atoms", "program": "VASP 6.6.1 for the supercells and the alignment of the band edges, and our DFT code for the host's permittivities, gap in HSE06 and competing phases, with our own scripts for the search, the relaxations and the size correction", "known_error": "As it's run here, 23 levels of single acceptors were 0.20 eV from measured ones on average, or 48% of their mean depth, and mostly too deep. It gave no value for 1 more, which may be the harder ones. The tests of the method as it's run here weren't blind: the calculation, and our rules for which values count, were refined after results on those cases had been seen, though nothing was fitted to them. With earlier builds and no larger supercell, a blind test missed our pass mark on 15 acceptors, whose depths were 0.20 eV from measured ones on average (75% of the mean depth), and mostly too large. Formation energies were checked only for 8 interstitial 3d metals in Si, and were 0.43 eV (16%) from measured ones on average, and mostly too low.", "formation_energies": "They are VASP's, all lowered by 0.07 eV, which is our DFT code's difference from it on single points at a charge of −1, each with its own elements. That is because VASP's PAW files here are lighter."}, "values": {"host_band_gap_in_HSE06_eV": 4.92, "stable_charges": [1, -1], "further_charges_may_be_stable": true, "transition_levels": [{"charges": "+1/-1", "above_valence_band_eV": 0.88, "below_conduction_band_eV": 4.04}], "formation_energy_with_fermi_level_at_valence_band_top_eV": {"+1": 0.82, "-1": 2.58}, "formation_energy_with_fermi_level_in_mid_gap_eV": 0.12, "growth_for_these_energies": {"favours_the_defect": "most", "chemical_potentials_from_elements_at_0_K_eV": {"Ca": -5.31, "La": -7.53}, "in_equilibrium_with": ["O₂ gas at 1000 K and 1 bar", "solid CaO from the Materials Project"]}}, "bader_charges": {"method": "Bader's partition of r²SCAN's density in our DFT code, on VASP's structures and spins, in units of e. They are usually much smaller than formal charges.", "by_the_cell's_charge": {"+1": {"guest": 1.57, "atom_that_it_replaces": 2.1, "nearest_neighbours": [{"element": "O", "count": 6, "mean_charge": -1.21, "in_the_perfect_crystal": -1.4}]}, "−1": {"guest": 1.59, "atom_that_it_replaces": 2.1, "nearest_neighbours": [{"element": "O", "count": 6, "mean_charge": -1.42, "in_the_perfect_crystal": -1.4}]}}}, "second_code": {"method": "Our DFT code repeated the stable states in r²SCAN as single points on VASP's structures and spins, with its own PAW files and its own energies of the elements. It then searched each for a lower electronic state, with the spin free and the atoms held. The structures, the band edges, any change in a larger supercell and any hydrogen-like estimate are taken from the first calculation, so those aren't checked.", "levels_above_valence_band": {"(+1/−1)": {"VASP_eV": 0.88, "dft_eV": 0.91, "difference_as_percent_of_the_gap": 0.5}}, "formation_energy_from_the_elements_in_mid_gap": {"VASP_eV": 2.41, "dft_eV": 2.34, "difference_as_percent": -3.1}, "search_by_charge": {"+1": "It found no state more than 0.05 eV lower.", "−1": "It found no state more than 0.05 eV lower."}}}, "HSE06": {"method": {"name": "HSE06 supercell at one k-point, with the atoms relaxed from where r²SCAN left them after a search in PBEsol, and corrected for its size, with r²SCAN's changes of energy in a larger supercell of 160 atoms", "program": "Our DFT code, after the semilocal runs in VASP 6.6.1, with our own scripts for the search, the relaxations and the size correction", "known_error": "As it's run here, 22 levels of single acceptors were 0.12 eV from measured ones on average, or 29% of their mean depth. It gave no value for 2 more, which may be the harder ones. The tests of the method as it's run here weren't blind: the calculation, and our rules for which values count, were refined after results on those cases had been seen, though nothing was fitted to them."}, "values": {"host_band_gap_eV": 4.94, "stable_charges": [2, 1, -1], "transition_levels": [{"charges": "+2/+1", "above_valence_band_eV": 0.26, "below_conduction_band_eV": 4.69}, {"charges": "+1/-1", "above_valence_band_eV": 1.03, "below_conduction_band_eV": 3.92}]}}, "DD-RSH-CAM": {"method": {"name": "DD-RSH-CAM supercell at one k-point, with the atoms relaxed from where r²SCAN left them after a search in PBEsol, and corrected for its size, with r²SCAN's changes of energy in a larger supercell of 160 atoms", "program": "Our DFT code, after the semilocal runs in VASP 6.6.1, with our own scripts for the search, the relaxations and the size correction", "known_error": "As it's run here, 20 levels of single acceptors were 0.53 eV from measured ones on average, or 122% of their mean depth, and mostly too deep. We count that as a miss. It gave no value for 4 more, which may be the harder ones. The tests of the method as it's run here weren't blind: the calculation, and our rules for which values count, were refined after results on those cases had been seen, though nothing was fitted to them."}, "values": {"host_band_gap_eV": 6.22, "stable_charges": [2, 1, -1], "transition_levels": [{"charges": "+2/+1", "above_valence_band_eV": 1.39, "below_conduction_band_eV": 4.83}, {"charges": "+1/-1", "above_valence_band_eV": 2.0, "below_conduction_band_eV": 4.21}]}}}, "agreement": "The functionals r²SCAN, HSE06 and DD-RSH-CAM agree that this defect can turn positive (a donor level) or negative (an acceptor level), but not on its charges: in r²SCAN it is stable at a charge of +1 and −1; in HSE06 and DD-RSH-CAM at +2, +1 and −1. A level counts here however deep it is, and needn't dope the crystal. In r²SCAN a state at a disputed charge isn't counted, so that difference may not be real. Further charges may be stable in r²SCAN. Of the levels that can be compared, (+2/+1) differs most: HSE06 and DD-RSH-CAM put it 5% and 22% of the way up their gaps, and differ by 17% of the gap. These results aren't independent: the hybrids start from r²SCAN's structures and spins, or from each other's, and try no other charge, and r²SCAN takes HSE06's band edges.", "formation_energy_from_the_elements_in_mid_gap": {"about": "The guest comes from its element at 0 K, and any atom that it replaces returns to its own, so no compound limits their chemical potentials. The Fermi level is in the middle of HSE06's gap, and each method has its own lowest charge there. The elements have r²SCAN's structures and magnetic orders in each method, but for weak moments and moves worth under 0.05 eV, and any change that r²SCAN found in a larger supercell is added in each. Unless it's noted otherwise, the r²SCAN and rev-vdW-DF2 values are VASP's, shifted by our DFT code's difference from it on single points in r²SCAN. The HSE06 value comes from the same code and supercells as its levels, with no dispersion forces. The rev-vdW-DF2 value comes from single points in VASP on r²SCAN's structures and spins, at each charge within 0.5 eV of the lowest in r²SCAN. HSE06's and rev-vdW-DF2's formation energies haven't been checked against measurements. HSE06's value rests on elemental La, and a hybrid is poorly suited to a metal with partly filled d bands.", "r²SCAN": {"program": "VASP, shifted towards our DFT code", "charge": -1, "energy_eV": 2.34}, "HSE06": {"program": "our DFT code", "charge": -1, "energy_eV": 2.5, "by_charge_with_fermi_level_at_valence_band_top_eV": {"+2": 2.66, "+1": 2.92, "−1": 4.97}}, "rev-vdW-DF2": {"program": "VASP, shifted towards our DFT code", "charge": -1, "energy_eV": 1.99}, "agreement": {"on_the_sign": "they agree", "spread_eV": 0.51, "spread_as_percent_of_the_mean_size": 22}}, "explaining_quantities": {"about": "These are for the first supercell, and the charges that came out stable, except those whose energy is only an estimate. Each functional relaxes from the last one's structure, and stops once it's predicted to gain under 8 meV more (16 in r²SCAN, after its first step), so distances may be a few hundredths of an Å off its own minimum, or still the last one's. One k-point can split bonds that should be equal, by as much as 6% for a soft centre in a narrow gap, and so a splitting of that size doesn't show a real distortion. A guest's move off its site may be false too. Orbitals are Kohn–Sham ones at the supercell's one k-point, which misses the band edges, and count from that functional's own valence-band top with no correction for the cell's charge, so they aren't transition levels. The nearest atoms needn't all be bonded.", "host_band_edges_on_r²SCAN's_structure_with_the_mean_potentials_aligned": {"r²SCAN": {"valence_band_top_eV": 0.0, "conduction_band_bottom_eV": 3.9}, "HSE06": {"valence_band_top_eV": -0.68, "conduction_band_bottom_eV": 4.25}}, "host_static_permittivity_in_r²SCAN_principal_values": [17.3, 17.3, 17.3], "r²SCAN": {"moments_and_shares": "within VASP's atomic spheres", "nearest_atoms_of_the_replaced_atom_Å": {"O": [2.42, 2.42, 2.42, 2.42, 2.5, 2.5]}, "by_charge": {"+1": {"nearest_atoms_Å": {"O": [2.34, 2.35, 2.37, 2.37, 2.4, 2.4]}, "guest_off_its_site_Å": 0.26, "largest_move_of_a_host_atom_Å": 1.0, "the_cell's_moment_μB": 0, "highest_filled_orbital": {"eV": 0.17, "percent_on_the_guest": 0}, "lowest_empty_orbital": {"eV": 3.63, "percent_on_the_guest": 0}}, "-1": {"nearest_atoms_Å": {"O": [2.42, 2.43, 2.44, 2.45, 2.51, 2.52]}, "guest_off_its_site_Å": 0.02, "largest_move_of_a_host_atom_Å": 0.06, "the_cell's_moment_μB": 0, "highest_filled_orbital": {"eV": -0.03, "percent_on_the_guest": 0}, "lowest_empty_orbital": {"eV": 4.18, "percent_on_the_guest": 0}}}}, "HSE06": {"moments_and_shares": "Hirshfeld's and Voronoi's, in our DFT code", "nearest_atoms_of_the_replaced_atom_Å": {"O": [2.42, 2.42, 2.42, 2.43, 2.5, 2.5]}, "by_charge": {"+2": {"nearest_atoms_Å": {"O": [2.2, 2.28, 2.33, 2.4, 2.43, 2.48]}, "guest_off_its_site_Å": 0.53, "largest_move_of_a_host_atom_Å": 1.01, "the_cell's_moment_μB": 1, "moment_on_the_guest_μB": 0.0, "highest_filled_orbital": {"eV": -0.06, "percent_on_the_guest": 0}, "lowest_empty_orbital": {"eV": 1.8, "percent_on_the_guest": 0}}, "+1": {"nearest_atoms_Å": {"O": [2.34, 2.35, 2.36, 2.37, 2.41, 2.41]}, "guest_off_its_site_Å": 0.26, "largest_move_of_a_host_atom_Å": 1.01, "the_cell's_moment_μB": 0, "highest_filled_orbital": {"eV": 0.15, "percent_on_the_guest": 0}, "lowest_empty_orbital": {"eV": 4.92, "percent_on_the_guest": 0}}, "-1": {"nearest_atoms_Å": {"O": [2.44, 2.44, 2.45, 2.46, 2.51, 2.52]}, "guest_off_its_site_Å": 0.02, "largest_move_of_a_host_atom_Å": 0.06, "the_cell's_moment_μB": 0, "highest_filled_orbital": {"eV": -0.05, "percent_on_the_guest": 0}, "lowest_empty_orbital": {"eV": 5.24, "percent_on_the_guest": 0}}}}, "DD-RSH-CAM": {"moments_and_shares": "Hirshfeld's and Voronoi's, in our DFT code", "nearest_atoms_of_the_replaced_atom_Å": {"O": [2.41, 2.41, 2.43, 2.43, 2.49, 2.49]}, "by_charge": {"+2": {"nearest_atoms_Å": {"O": [2.21, 2.28, 2.32, 2.38, 2.44, 2.47]}, "guest_off_its_site_Å": 0.52, "largest_move_of_a_host_atom_Å": 1.03, "the_cell's_moment_μB": 1, "moment_on_the_guest_μB": 0.0, "highest_filled_orbital": {"eV": -0.05, "percent_on_the_guest": 0}, "lowest_empty_orbital": {"eV": 3.91, "percent_on_the_guest": 0}}, "+1": {"nearest_atoms_Å": {"O": [2.33, 2.33, 2.36, 2.36, 2.42, 2.42]}, "guest_off_its_site_Å": 0.24, "largest_move_of_a_host_atom_Å": 1.02, "the_cell's_moment_μB": 0, "highest_filled_orbital": {"eV": 0.15, "percent_on_the_guest": 0}, "lowest_empty_orbital": {"eV": 6.37, "percent_on_the_guest": 0}}, "-1": {"nearest_atoms_Å": {"O": [2.45, 2.45, 2.46, 2.46, 2.51, 2.51]}, "guest_off_its_site_Å": 0.02, "largest_move_of_a_host_atom_Å": 0.06, "the_cell's_moment_μB": 0, "highest_filled_orbital": {"eV": -0.05, "percent_on_the_guest": 0}, "lowest_empty_orbital": {"eV": 6.53, "percent_on_the_guest": 1}}}}}, "structure": {"host": {"relaxed_in": "r²SCAN", "relaxed_by": "our DFT code", "cell": {"a": 11.379}, "sites": [["La", "8a", 0, 0, 0], ["La", "24d", 0.2789, 0, 0.25], ["O", "48e", 0.102, 0.1393, 0.6285]], "starting_structure": "a calculated one from the Materials Project"}, "defect_in_r²SCAN": {"supercell_vectors_Å": [[0.0, 0.0, -11.379], [0.0, 11.379, 0.0], [11.379, 0.0, 0.0]], "the_16_nearest_atoms_from_the_guest_by_charge_Å": {"+1": [["O", -2.22, -0.48, -0.58], ["O", -2.22, 0.47, 0.57], ["O", 1.04, 1.6, 1.4], ["O", 1.05, -1.6, -1.4], ["O", 0.72, 1.49, -1.73], ["O", 0.72, -1.49, 1.74], ["La", 2.25, -0.01, 2.83], ["La", 2.23, 2.83, -0.33], ["La", 2.23, -2.83, 0.33], ["La", 2.25, 0.01, -2.84], ["La", -0.5, -2.56, -2.9], ["La", -0.5, 2.56, 2.9], ["O", 3.72, -1.15, 1.25], ["O", 3.72, 1.15, -1.25], ["La", -0.57, 3.16, -2.84], ["La", -0.57, -3.16, 2.84]], "-1": [["O", -1.72, -1.15, -1.26], ["O", -1.72, 1.16, 1.25], ["O", 0.92, -1.48, 1.71], ["O", 0.92, 1.49, -1.71], ["O", 1.37, -1.59, -1.39], ["O", 1.36, 1.6, 1.39], ["La", 2.47, 0.02, -2.81], ["La", 2.47, 0.0, 2.81], ["La", -0.34, -2.47, -2.8], ["La", 2.47, -2.81, 0.33], ["La", -0.34, 2.48, 2.81], ["La", 2.47, 2.82, -0.33], ["La", -3.15, -0.01, 2.81], ["La", -3.16, 0.01, -2.81], ["La", -3.17, -2.81, -0.33], ["La", -0.34, -3.15, 2.83]]}}}, "notes": {"on all the methods": ["Charges from +3 to −1 were calculated, in a supercell of 80 atoms whose images lie 11.4 Å apart. There, at one mean-value k-point, away from Γ, VASP relaxed 75 defect structures with PBEsol, and then, with r²SCAN, the best at each charge that the defect held. A relaxation stops, often at its first step in the second functional, once it is predicted to gain under 4 meV more in the first or 8 meV in the second (16 after its first step), and that gain is counted. One that runs out of steps may have up to 50 meV left. The size correction (after Kumagai and Oba) uses a static permittivity of 17.3. Of the structures in PBEsol, 28 began from random distortions on the reported site, at charges of +2, +1 and −1, and 24 of these came to no usable end. Where PBEsol left other forms near the best there, the lowest few were relaxed in r²SCAN too. Last, two in PBEsol began from the best structure of a nearby charge. That stage found no clearly lower state that is counted. Each of two sites of La had its own search through the charges. The numbers here are for the site La2, on which the defect costs least in r²SCAN, to within 0.05 eV, at a charge of +1.", "The levels on the other site are only for information, and are from r²SCAN's energies in the first supercell, counted from HSE06's valence-band top. On La1 it costs 0.07 eV less in mid-gap, and has (+1/0) at 0.65 eV; (0/−1) at 0.80 eV.", "This Ca has no valence electron left to give once the defect's charge is −1, so at +1 the further holes are on the host's atoms.", "Only the nearest neighbours are listed, so longer bonds may be left out.", "An element's sites are numbered in the order in which the structure lists them.", "Every value leaves out spin–orbit coupling, which in r²SCAN hardly changes the host's gap.", "The host was relaxed with its symmetry kept. On a coarser k-mesh that both codes took, VASP's gap with the supercell's PAW files differs from our DFT code's in HSE06 by +0.018 eV (+0.4%), and in DD-RSH-CAM by −0.001 eV (+0.0%).", "DD-RSH-CAM's share of exact exchange comes from the electronic permittivity in r²SCAN, and wasn't made self-consistent. Fitted to the screening in the random-phase approximation on r²SCAN's bands, its inverse range is 1.35 Å⁻¹.", "The search can still miss a lower structure. In 91 settled defects of a random sample, twelve further random starting structures at each charge that they held lowered the least energy at some Fermi level by over 0.1 eV in 11, in r²SCAN's first supercell. The median of those falls was 0.4 eV (17% of the gap), and the largest 1.9 eV. Counting unstable charges too, 27 of 424 states fell by over 0.1 eV. This record's values include no such further random structures.", "To scale any error here, 0.1 eV is 2% of this crystal's gap in HSE06. The tests and other runs of ours that the methods' notes cite mostly used earlier builds of the programs."], "on r²SCAN": ["Aligned by the mean electrostatic potential, HSE06's valence-band top lies 0.67 eV below r²SCAN's, and its conduction-band bottom 0.35 eV above r²SCAN's, whose gap is 3.90 eV with the supercell's settings. Unless it is said below, a deep level stays put while those edges move, so its depth changes by that edge's shift.", "With r²SCAN, VASP also relaxed the states that are stable or nearly so in a larger supercell, of 160 atoms whose images lie 16.1 Å apart, and corrected them likewise. That changed their energies by +0.02 eV at +1, +0.03 eV at 0 with the hole trapped and 0.00 eV at −1. The results include those changes, while the structures and the relaxation that follows a capture are the first cell's. Any other charge takes the change of the nearest one that was repeated without a trapped carrier. Counting from the valence-band top, the first cell alone gave (+1/−1) at 0.89 eV.", "The level (+1/−1) takes more than one electron at once, but there the charge 0 lies 0.02 eV higher with its hole self-trapped (and its self-interaction taken out), so near that a negative U isn't shown.", "At a charge of −1, it has 6 O at 2.42 to 2.52 Å, where La had 6 O at 2.42 to 2.50 Å. At a charge of +1, it has 6 O at 2.34 to 2.40 Å, where La had 6 O at 2.42 to 2.50 Å, and lies 0.3 Å off the site, and 2 O atoms have moved 1.0 Å off their sites, and two O have formed a bond of 1.50 Å.", "The following capture's numbers are only for information, and aren't settled, since one of its two states is never stable. At a charge of 0 the defect can capture an electron from the conduction-band bottom, which frees 4.07 eV. The atoms then move, by 2.7 amu^½ Å in mass-weighted distance, and give 1.03 eV to phonons, so the emission peaks at 3.04 eV. Of that relaxation, 0.32 eV is the correction for the cell's size, mostly for the ions' polarisation beyond it. The motion and its forces are only those within the cell. By the forces that set off that motion, the phonons' mean energy is 44 meV, and so the Huang–Rhys factor is 24. That makes the band 0.50 eV wide at half its height in the cold, and 0.60 eV at 300 K. The two states' parabolas cross 2.3 eV up, which is the classical barrier to capture without light. Any error in HSE06's gap passes into these energies. This capture is at the level (0/−1), 0.86 eV above the valence-band top and 4.07 eV below the conduction-band bottom. That isn't among the levels above, since the state at a charge of 0 misses being stable by 0.02 eV where it comes nearest. In that state the hole traps itself. 72% of its orbital is on one O, with 8% on another O nearby. The first O's 3 bonds to La, of 2.39 to 2.46 Å, lengthen by between 0.15 and 0.20 Å, and its bond to Ca, of 2.42 Å, shortens by 0.03 Å.", "Much of the conduction-band bottom lies on La, whose 4f levels r²SCAN misplaces, so the defect's levels are less sure than usual.", "These further numbers aren't settled. A state at a charge of +2 isn't counted, since this method can't put a further, loosely held hole on the same footing as the trapped first one. If it is counted, then by r²SCAN's own states, at +3, +2, +1 and −1, without the trapped one, (+2/+1) lies 0.17 eV above the valence-band top.", "With the Fermi level at the valence-band top, the formation energy is 1.73 eV at a charge of 0. By these runs that charge is never stable.", "O₂ is taken as no richer than at 1000 K and 1 bar, and all else is at 0 K. With the Fermi level less than 2.34 eV below the conduction-band bottom its energy is below zero, so it would form until it had pushed the Fermi level back.", "HSE06 often makes so wide a gap too narrow, by a few tenths of an eV or, in the widest, by over 2 eV, so levels may lie further from one edge or both than is given, and one just inside the true gap may be missed. The edges' error also passes into the formation energies of charged states, and of those with a shallow or localised carrier.", "The chemical potentials rest on energies at 0 K in r²SCAN, by our DFT code, of the elements, the host and any competing phases, each relaxed within its symmetry and searched for lower magnetic states in small cells. Those phases were picked from lists of known and predicted crystals by earlier calculations and learned potentials' estimates, so one may have been missed. Unmeasured cells that seem to be only the host with a little of the guest weren't counted.", "Between the charges +1 and −1 this Ca's Bader charge changes by only 0.02 e, so the carriers that make that difference probably lie mostly on the host's atoms."], "on HSE06": ["Our DFT code then relaxed the perfect cell and four of the defect's structures in HSE06, on the same lattice. The perfect cell's atoms moved by up to 0.01 Å, which gained 0.01 eV, and the defect's structures were given the same moves beforehand. The valence-band top and the gap of 4.94 eV are HSE06's by our DFT code for the crystal's own cell, whose atoms were relaxed likewise, but on a k-mesh and with its symmetry kept. That widened the gap by 0.02 eV.", "At each structure's end our DFT code searched for a lower electronic state, with the net spin free. The atoms were held in that search, so it can miss a state that is lower only once they have moved. For the states that count it found none more than 0.03 eV lower.", "With r²SCAN, VASP also relaxed the states that are stable or nearly so in a larger supercell, of 160 atoms whose images lie 16.1 Å apart, and corrected them likewise. That changed their energies by +0.02 eV at +1, +0.03 eV at 0 and 0.00 eV at −1. HSE06 wasn't run in that cell, and its energies at those charges are given the same changes. Any other charge takes the change of the nearest one that was repeated without a trapped carrier. Where its own hole is spread and not trapped, that state takes the change of the one without it.", "As the Fermi level rises through the gap, the defect's charge goes from +2 to +1, then −1. (+2/+1) lies 0.26 eV above the valence-band top and 4.69 eV below the conduction-band bottom. (+1/−1) lies 1.03 eV above the valence-band top and 3.92 eV below the conduction-band bottom. It takes more than one electron at once (negative U), and there the charge 0 lies 0.48 eV higher.", "Counting from the valence-band top, the study from r²SCAN's energies, in HSE06's gap of 4.92 eV on r²SCAN's structure, has (+1/−1) at 0.88 eV.", "At a charge of −1, it has 6 O at 2.44 to 2.52 Å, where La had 6 O at 2.42 to 2.50 Å. At a charge of +1, it has 6 O at 2.34 to 2.41 Å, where La had 6 O at 2.42 to 2.50 Å, and lies 0.3 Å off the site, and 2 O atoms have moved 1.0 Å off their sites, and two O have formed a bond of 1.50 Å. At a charge of +2, with one unpaired electron and 92% of the atoms' spin on two O, it has 6 O at 2.20 to 2.48 Å, where La had 6 O at 2.42 to 2.50 Å, and lies 0.5 Å off the site, and 2 O atoms have moved 0.8 to 1.0 Å towards the defect's site, and two O have formed a bond of 1.32 Å.", "The defect's own relaxation in HSE06 gained 0.46 eV at +2, 0.03 eV at +1, 0.03 eV at 0 and 0.01 eV at −1.", "The following capture's numbers are only for information, and aren't settled, since one of its two states isn't counted as stable. At a charge of 0 the defect can capture an electron from the conduction-band bottom, which frees 4.40 eV. The atoms then move, by 3.1 amu^½ Å in mass-weighted distance, and give 1.26 eV to phonons, so the emission peaks at 3.15 eV. Of that relaxation, 0.34 eV is the correction for the cell's size, mostly for the ions' polarisation beyond it. The motion and its forces are only those within the cell. By the forces that set off that motion, the phonons' mean energy is 42 meV, and so the Huang–Rhys factor is 30. That makes the band 0.54 eV wide at half its height in the cold, and 0.66 eV at 300 K. The two states' parabolas cross 2.0 eV up, which is the classical barrier to capture without light. Any error in HSE06's gap passes into these energies. This capture is at the level (0/−1), 0.54 eV above the valence-band top and 4.40 eV below the conduction-band bottom. That isn't among the levels above, since the state at a charge of 0 misses being stable by 0.48 eV where it comes nearest. In that state, with one unpaired electron and 80% of the atoms' spin on one O, it has 6 O at 2.39 to 2.49 Å, where La had 6 O at 2.42 to 2.50 Å.", "Much of the conduction-band bottom lies on La, whose 4f levels r²SCAN misplaces, so the defect's levels are less sure than usual. That near the valence-band top, and at so high a charge, (+2/+1) may not lie in the gap at all, given the error of the correction for the cell's size.", "HSE06 often makes so wide a gap too narrow, by a few tenths of an eV or, in the widest, by over 2 eV, so levels may lie further from one edge or both than is given, and one just inside the true gap may be missed.", "The search can miss holes that are trapped on separate anions, and the hybrid was given a further start for them only where its notes say so, on one choice of atoms. So a state with several holes may lie lower than any here, by some tenths of an eV or more, which would move or add levels on the valence band's side."], "on DD-RSH-CAM": ["Our DFT code then relaxed the perfect cell and four of the defect's structures in DD-RSH-CAM, on the same lattice. The perfect cell's atoms moved by up to 0.01 Å, which gained 0.02 eV, and the defect's structures were given the same moves beforehand. The valence-band top and the gap of 6.22 eV are DD-RSH-CAM's by our DFT code for the crystal's own cell, whose atoms were relaxed likewise, but on a k-mesh and with its symmetry kept. That widened the gap by 0.03 eV. DD-RSH-CAM's share of exact exchange falls from 100% at short range to 25% at long range, which is the inverse of the crystal's electronic permittivity, and is half way between at 0.4 Å.", "At each structure's end our DFT code searched for a lower electronic state, with the net spin free. The atoms were held in that search, so it can miss a state that is lower only once they have moved. For the states that count it found none more than 0.03 eV lower.", "With r²SCAN, VASP also relaxed the states that are stable or nearly so in a larger supercell, of 160 atoms whose images lie 16.1 Å apart, and corrected them likewise. That changed their energies by +0.02 eV at +1, +0.03 eV at 0 and 0.00 eV at −1. DD-RSH-CAM wasn't run in that cell, and its energies at those charges are given the same changes. Any other charge takes the change of the nearest one that was repeated without a trapped carrier. Where its own hole is spread and not trapped, that state takes the change of the one without it.", "As the Fermi level rises through the gap, the defect's charge goes from +2 to +1, then −1. (+2/+1) lies 1.39 eV above the valence-band top and 4.83 eV below the conduction-band bottom. (+1/−1) lies 2.00 eV above the valence-band top and 4.21 eV below the conduction-band bottom. It takes more than one electron at once (negative U), and there the charge 0 lies 0.22 eV higher.", "Counting from the valence-band top, the study from r²SCAN's energies, in HSE06's gap of 4.9 eV, has (+1/−1) at 0.88 eV. That puts (+1/−1) 4.04 eV below HSE06's conduction-band bottom.", "At a charge of −1, it has 6 O at 2.45 to 2.51 Å, where La had 6 O at 2.41 to 2.49 Å. At a charge of +1, it has 6 O at 2.33 to 2.42 Å, where La had 6 O at 2.41 to 2.49 Å, and 2 O atoms have moved 1.0 Å off their sites, and two O have formed a bond of 1.48 Å. At a charge of +2, with one unpaired electron and 96% of the atoms' spin on two O, it has 6 O at 2.21 to 2.47 Å, where La had 6 O at 2.41 to 2.49 Å, and lies 0.5 Å off the site, and 2 O atoms have moved 0.8 to 1.0 Å off their sites, and two O have formed a bond of 1.29 Å.", "The defect's own relaxation in DD-RSH-CAM gained 0.76 eV at +2, 0.07 eV at +1, 0.08 eV at 0 and 0.02 eV at −1.", "The following capture's numbers are only for information, and aren't settled, since one of its two states isn't counted as stable. At a charge of 0 the defect can capture an electron from the conduction-band bottom, which frees 4.43 eV. The atoms then move, by 3.5 amu^½ Å in mass-weighted distance, and give 1.47 eV to phonons, so the emission peaks at 2.96 eV. Of that relaxation, 0.36 eV is the correction for the cell's size, mostly for the ions' polarisation beyond it. The motion and its forces are only those within the cell. By the forces that set off that motion, the phonons' mean energy is 42 meV, and so the Huang–Rhys factor is 35. That makes the band 0.58 eV wide at half its height in the cold, and 0.71 eV at 300 K. The two states' parabolas cross 1.5 eV up, which is the classical barrier to capture without light. Any error in DD-RSH-CAM's gap passes into these energies. This capture is at the level (0/−1), 1.78 eV above the valence-band top and 4.43 eV below the conduction-band bottom. That isn't among the levels above, since the state at a charge of 0 misses being stable by 0.22 eV where it comes nearest. In that state, with one unpaired electron and 88% of the atoms' spin on one O, it has 6 O at 2.37 to 2.50 Å, where La had 6 O at 2.41 to 2.49 Å.", "Much of the conduction-band bottom lies on La, whose 4f levels r²SCAN misplaces, so the defect's levels are less sure than usual.", "In our tests on oxides of Zn, Cd or main-group metals, DD-RSH-CAM's gap was usually wider than the measured one, in nine of them by 0.7 eV on average. So this gap may be too wide, and levels may lie nearer one edge or both than is given.", "The search can miss holes that are trapped on separate anions, and the hybrid was given a further start for them only where its notes say so, on one choice of atoms. So a state with several holes may lie lower than any here, by some tenths of an eV or more, which would move or add levels on the valence band's side."]}, "run_times": ["HSE06 single point, with a search for lower states, in our DFT code (80 atoms): 20 s on one H100.", "HSE06 relaxation, with a search for lower states, in our DFT code (80 atoms): 20 s on one H100.", "HSE06 band edges of the host in our DFT code (40 atoms): 65 s on 16 vCPUs (Intel Xeon).", "HSE06 relaxation of the host's own cell in our DFT code (40 atoms): 213 s on 8 vCPUs (Intel Xeon).", "HSE06 band edges of the host in our DFT code (40 atoms): 107 s on 8 vCPUs (AMD EPYC).", "HSE06 relaxation, with a search for lower states, in our DFT code, 4 runs (80 atoms): 2,133 to 3,462 s each on 8 vCPUs (AMD EPYC, Intel Xeon).", "DD-RSH-CAM single point, with a search for lower states, in our DFT code, 2 runs (80 atoms): 495 to 868 s each on 8 vCPUs (AMD EPYC, Intel Xeon).", "DD-RSH-CAM relaxation, with a search for lower states, in our DFT code, 5 runs (80 atoms): 792 to 8,138 s each on 8 vCPUs (AMD EPYC, Intel Xeon).", "DD-RSH-CAM band edges of the host in our DFT code (40 atoms): 56 s on 16 vCPUs (AMD EPYC).", "DD-RSH-CAM relaxation of the host's own cell in our DFT code (40 atoms): 200 s on 8 vCPUs (AMD EPYC).", "DD-RSH-CAM band edges of the host in our DFT code (40 atoms): 292 s on 8 vCPUs (Intel Xeon).", "HSE06 single point, with a search for lower states, in our DFT code (80 atoms): 549 s on 8 vCPUs (Intel Xeon).", "HSE06 single point of a reference in our DFT code, 2 runs (1 to 4 atoms): 13 to 67 s each on 8 vCPUs (AMD EPYC).", "r²SCAN single point, with a search for lower states, in our DFT code, 3 runs (80 atoms): 114 to 154 s each on 8 vCPUs (AMD EPYC, Intel Xeon).", "r²SCAN single point of a reference in our DFT code, 2 runs (1 to 4 atoms): 3 to 5 s each on 8 vCPUs (AMD EPYC)."]}